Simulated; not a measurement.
{"formula": "U2Ir3Si5", "space_group": "Ibam", "property": "plasma frequency and Fermi velocity", "method": {"name": "r²SCAN", "program": "The DFT code and BoltzTraP2 26.3.1", "known_error": "In our tests on 28 metals, its plasma frequencies missed the measured ones by 13% in the median and were mostly too high, most of all in the magnets Fe and FeSn, at 1.7 and 2.6 times the measured."}, "notes": ["BoltzTraP2 interpolated the bands from 283 irreducible k-points. The sums over the Fermi surface are at 300 K, without spin–orbit coupling. The plasma frequency is Drude's, unscreened. All electrons are taken to have one mean free path λ, which isn't calculated. Correlations that make electrons heavier are left out.", "In reality an actinide's 5f bands are much changed by spin–orbit coupling and by correlation, which are left out, so these figures are only a rough guide wherever those bands reach the Fermi level.", "These are the figures of the magnetic order that is given, and can change much with that order.", "The remaining notes are on the crystal's structure and ground state.", "A partly filled 5f shell has several states in r²SCAN, and a calculation can end in one that is up to 0.1 eV per atom above the lowest, with another gap and another ranking of the magnetic orders. In our tests, r²SCAN's volumes for metals with moments on uranium ran from 4% too small to 7% too large.", "DFT can miss strong correlation in the 5f bands of uranium, so the real states at the Fermi level may be quite different.", "r²SCAN can give a metal moments that are too large, or that the real one lacks, and can choose the wrong order."], "caution": "The crystal's structure or ground state is in some doubt; see the notes after the results.", "values": {"plasma_frequency_eV": 1.52, "rms_fermi_velocity_1e5_m_per_s": 1.66, "resistivity_times_mean_free_path_1e-16_ohm_m2": 38.9, "lowest_plasma_frequency_eV": 1.16, "highest_plasma_frequency_eV": 1.88, "resistivity_times_mean_free_path_along_best_axis_1e-16_ohm_m2": 27.8, "resistivity_times_mean_free_path_along_worst_axis_1e-16_ohm_m2": 61.3}, "structure": {"cell": {"a": 9.923, "b": 11.421, "c": 5.923}, "sites": [["U", "8j", 0.2264, 0.3678, 0], ["Ir", "4a", 0, 0, 0.25], ["Ir", "8j", 0.1139, 0.6403, 0], ["Si", "4b", 0.5, 0, 0.25], ["Si", "8g", 0, 0.2265, 0.25], ["Si", "8j", 0.1532, 0.1065, 0]], "relaxed_in": "r²SCAN", "starting_structure": "a calculated one from the Open Quantum Materials Database"}, "ground_state": {"method": "r²SCAN", "program": "dft", "energy_above_hull_meV_per_atom": 0, "magnetic_order": "antiferromagnetic"}, "notes_on_the_results": {"notes": ["The plasma frequency is 1.88 eV along c, 1.41 along b and 1.16 along a, with a root mean square of 1.52. On their own k-mesh, these sums have 0.53 states per eV and atom at the Fermi level.", "The resistivity times λ is 27.8 × 10⁻¹⁶ Ω m² along c, 40.2 along b and 61.3 along a, with a harmonic mean of 38.9.", "The remaining notes are on the crystal's structure and ground state.", "The ground state's moments on uranium are the spins alone, without the orbital moments that spin–orbit coupling brings. The real moments on uranium, and their order, may be quite different, and in many such metals they vanish.", "Against the structure on which the magnetic orders were first compared, the lowest one's relaxation strains the crystal by up to 1.3% and shifts atoms by up to 0.06 Å.", "Spin–orbit coupling takes the ground state's density of states at the Fermi level from 0.53 to 0.64 per eV per atom."]}, "run_times": {"this_property": ["r²SCAN single point with band energies, 5 runs (20 atoms, 288 k-points, spin-polarised): from 14 min (bands at 120 k-points) to 16 min (bands at 320 k-points) on 16 vCPUs (AMD EPYC), summing to 76 min.", "BoltzTraP2, band interpolation and Boltzmann transport, 3 runs (20 atoms): from 4 s (18 bands, 51 irreducible k-points) to 4 s (18 bands, 283 irreducible k-points) on 4 vCPUs, summing to 12 s.", "Together these used 20 vCPU-hours."]}}